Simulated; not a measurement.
{"series": "added S (1/3 for each (1×1) cell), on bare close-packed faces of the class: metal", "what_changes": "the material, and with it the slab's cell and thickness", "about": "These values are gathered from the members' own records, and the series may have further members that aren't given here. A pair of members is compared in the methods that have both. The methods disagree on it if two put it in opposite orders, each by more than any stated margin, and it's otherwise too close to tell if one is within that margin. Signs are counted likewise. A percentage is null where the mean size is within the margin. Agreement between methods doesn't show that they're right.", "quantities": [{"quantity": "the mean energy of 1/2 S₂(g) → S(surface), in eV", "methods_and_checks": [{"for": ["bare Ag(111), at 4.6 per nm²", "bare Al(111), at 4.8 per nm²", "bare Cu(111), at 6.1 per nm²", "bare Ir(111), at 5.2 per nm²", "bare Pd(111), at 5.1 per nm²", "bare Rh(111), at 5.4 per nm²", "bare Ru(0001), at 5.3 per nm²"], "about": "r²SCAN+rVV10, on the lowest structures that a search on learned potentials and DFT's relaxations found. A mean or a change counts from the starting surface. RPBE and rev-vdW-DF2 are single points on the r²SCAN+rVV10 structures and lattice, and of those only rev-vdW-DF2 has dispersion. The cell keeps the untreated lattice, so a modified layer can be strained. Energies have no zero-point, thermal or spin–orbit terms, and none is a barrier. Against measurements, r²SCAN+rVV10 overbound atoms on metals by a mean 12% of their bonds (28% for halogens), where RPBE erred by 5%, and its shifts of levels were off by 38%. Both missed our marks."}, {"for": ["bare Ni(111), at 6.4 per nm²"], "about": "r²SCAN+rVV10, on the lowest structures that a search on learned potentials and DFT's relaxations found. A mean or a change counts from the starting surface. The cell keeps the untreated lattice, so a modified layer can be strained. Energies have no zero-point, thermal or spin–orbit terms, and none is a barrier. Against measurements, r²SCAN+rVV10 overbound atoms on metals by a mean 12% of their bonds (28% for halogens), where RPBE erred by 5%, and its shifts of levels were off by 38%. Both missed our marks."}], "members": [{"member": "bare Ag(111), at 4.6 per nm²", "note": "Back bonds broken in the cell: 8. Added atoms that lie beneath a neighbour: 0. Atoms other than H, N, O, S and halogens that lie over 1.2 Å from the starting places that they best match: 1 Ag (up to 4.9 Å; 1 lifted by over 1.5 Å, and at most 2.3). New bonds among the surface's own atoms: 1 Ag–Ag. A structure with no broken back bond, and no added atom beneath a neighbour, is within 0.01 eV for each added atom, which is too near to rank.", "r²SCAN+rVV10": -1.39, "RPBE": -0.75, "rev-vdW-DF2": -1.2}, {"member": "bare Al(111), at 4.8 per nm²", "note": "The added atoms lie on the surface, and break none of its back bonds.", "r²SCAN+rVV10": -2.64, "RPBE": -2.08, "rev-vdW-DF2": -2.48}, {"member": "bare Cu(111), at 6.1 per nm²", "note": "The added atoms lie on the surface, and break none of its back bonds.", "r²SCAN+rVV10": -2.2, "RPBE": -1.38, "rev-vdW-DF2": -1.91}, {"member": "bare Ir(111), at 5.2 per nm²", "note": "The added atoms lie on the surface, and break none of its back bonds.", "r²SCAN+rVV10": -3.24, "RPBE": -2.44, "rev-vdW-DF2": -3.0}, {"member": "bare Ni(111), at 6.4 per nm²", "note": "The added atoms lie on the surface, and break none of its back bonds. Its own record lists a doubt.", "r²SCAN+rVV10": -2.76, "RPBE": -2.04, "rev-vdW-DF2": -2.66}, {"member": "bare Pd(111), at 5.1 per nm²", "note": "The added atoms lie on the surface, and break none of its back bonds. Its own record lists a doubt.", "r²SCAN+rVV10": -2.56, "RPBE": -1.85, "rev-vdW-DF2": -2.49}, {"member": "bare Rh(111), at 5.4 per nm²", "note": "The added atoms lie on the surface, and break none of its back bonds. Its own record lists a doubt.", "r²SCAN+rVV10": -3.24, "RPBE": -2.46, "rev-vdW-DF2": -3.05}, {"member": "bare Ru(0001), at 5.3 per nm²", "note": "The added atoms lie on the surface, and break none of its back bonds.", "r²SCAN+rVV10": -3.49, "RPBE": -2.75, "rev-vdW-DF2": -3.32}], "agreement": {"margin": 0.03, "all methods": {"on_each_member's_sign": {"agree": 8, "disagree": 0}, "on_each_pair's_order": {"agree": 25, "disagree": 1, "too_close_to_tell": 2}}, "RPBE against r²SCAN+rVV10": {"on_each_member's_sign": {"agree": 8, "disagree": 0}, "on_each_pair's_order": {"agree": 26, "disagree": 1, "too_close_to_tell": 1}, "mean_difference": 0.721, "mean_absolute_difference_as_percent_of_the_mean_size": 26.8, "mean_absolute_difference_in_changes_between_members_as_percent_of_their_mean_size": 12.9}, "rev-vdW-DF2 against r²SCAN+rVV10": {"on_each_member's_sign": {"agree": 8, "disagree": 0}, "on_each_pair's_order": {"agree": 26, "disagree": 0, "too_close_to_tell": 2}, "mean_difference": 0.176, "mean_absolute_difference_as_percent_of_the_mean_size": 6.6, "mean_absolute_difference_in_changes_between_members_as_percent_of_their_mean_size": 10.7}}}, {"quantity": "the change of the work function, in eV", "methods_and_checks": [{"for": ["bare Ag(111), at 4.6 per nm²"], "about": "r²SCAN+rVV10, on the lowest structures that a search on learned potentials and DFT's relaxations found. A mean or a change counts from the starting surface. RPBE and rev-vdW-DF2 are single points on the r²SCAN+rVV10 structures and lattice, and of those only rev-vdW-DF2 has dispersion. The cell keeps the untreated lattice, so a modified layer can be strained. Energies have no zero-point, thermal or spin–orbit terms, and none is a barrier. Against measurements, r²SCAN+rVV10 overbound atoms on metals by a mean 12% of their bonds (28% for halogens), where RPBE erred by 5%, and its shifts of levels were off by 38%. Both missed our marks. A rebuilt layer's shift of levels depends on the structure that its search ended in, which all the methods share. In 76 such layers a second search moved it by a mean 22% (0.24 eV) in r²SCAN+rVV10, and by up to 2 eV, with a change of sign. It moved 78 plain overlayers' shifts by a mean 4%, and seven of those by 0.05 to 0.5 eV."}, {"for": ["bare Al(111), at 4.8 per nm²", "bare Cu(111), at 6.1 per nm²", "bare Ir(111), at 5.2 per nm²", "bare Pd(111), at 5.1 per nm²", "bare Rh(111), at 5.4 per nm²", "bare Ru(0001), at 5.3 per nm²"], "about": "r²SCAN+rVV10, on the lowest structures that a search on learned potentials and DFT's relaxations found. A mean or a change counts from the starting surface. RPBE and rev-vdW-DF2 are single points on the r²SCAN+rVV10 structures and lattice, and of those only rev-vdW-DF2 has dispersion. The cell keeps the untreated lattice, so a modified layer can be strained. Energies have no zero-point, thermal or spin–orbit terms, and none is a barrier. Against measurements, r²SCAN+rVV10 overbound atoms on metals by a mean 12% of their bonds (28% for halogens), where RPBE erred by 5%, and its shifts of levels were off by 38%. Both missed our marks."}, {"for": ["bare Ni(111), at 6.4 per nm²"], "about": "r²SCAN+rVV10, on the lowest structures that a search on learned potentials and DFT's relaxations found. A mean or a change counts from the starting surface. The cell keeps the untreated lattice, so a modified layer can be strained. Energies have no zero-point, thermal or spin–orbit terms, and none is a barrier. Against measurements, r²SCAN+rVV10 overbound atoms on metals by a mean 12% of their bonds (28% for halogens), where RPBE erred by 5%, and its shifts of levels were off by 38%. Both missed our marks."}], "members": [{"member": "bare Ag(111), at 4.6 per nm²", "r²SCAN+rVV10": 0.88, "RPBE": 0.86, "rev-vdW-DF2": 0.73}, {"member": "bare Al(111), at 4.8 per nm²", "r²SCAN+rVV10": 0.54, "RPBE": 0.54, "rev-vdW-DF2": 0.57}, {"member": "bare Cu(111), at 6.1 per nm²", "r²SCAN+rVV10": 1.07, "RPBE": 1.04, "rev-vdW-DF2": 0.91}, {"member": "bare Ir(111), at 5.2 per nm²", "r²SCAN+rVV10": -0.5, "RPBE": -0.49, "rev-vdW-DF2": -0.61}, {"member": "bare Ni(111), at 6.4 per nm²", "note": "Its own record lists a doubt.", "r²SCAN+rVV10": 0.78, "RPBE": 0.33, "rev-vdW-DF2": 0.13}, {"member": "bare Pd(111), at 5.1 per nm²", "note": "Its own record lists a doubt.", "r²SCAN+rVV10": 0.15, "RPBE": 0.09, "rev-vdW-DF2": -0.09}, {"member": "bare Rh(111), at 5.4 per nm²", "note": "Its own record lists a doubt.", "r²SCAN+rVV10": 0.08, "RPBE": 0.06, "rev-vdW-DF2": -0.11}, {"member": "bare Ru(0001), at 5.3 per nm²", "r²SCAN+rVV10": 0.39, "RPBE": 0.41, "rev-vdW-DF2": 0.26}], "agreement": {"margin": 0.03, "RPBE against r²SCAN+rVV10": {"on_each_member's_sign": {"agree": 8, "disagree": 0}, "on_each_pair's_order": {"agree": 25, "disagree": 2, "too_close_to_tell": 1}, "mean_difference": -0.0688, "mean_absolute_difference_as_percent_of_the_mean_size": 13.9, "mean_absolute_difference_in_changes_between_members_as_percent_of_their_mean_size": 21.9}, "rev-vdW-DF2 against r²SCAN+rVV10": {"on_each_member's_sign": {"agree": 6, "disagree": 2}, "on_each_pair's_order": {"agree": 25, "disagree": 2, "too_close_to_tell": 1}, "mean_difference": -0.2, "mean_absolute_difference_as_percent_of_the_mean_size": 37.8, "mean_absolute_difference_in_changes_between_members_as_percent_of_their_mean_size": 32.9}}}]}